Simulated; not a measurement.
{"formula": "V6WFe5", "space_group": "Immm", "property": "magnetocrystalline anisotropy and orbital moments", "method": {"name": "r²SCAN with spin–orbit coupling, in the projected form, by second variation, summed by tetrahedra, without the spins' canting", "program": "dft", "known_error": "On 20 ferromagnetic metals in our tests, given their measured structures and orders, it had the measured easy direction for 16 and the anisotropy constant within a factor of two for 10, but another order can reverse its sign. r²SCAN has no unique form for spins that can tilt. On 60 random magnets with small cells, in the DFT code but with smearing, older PAW data and coarser k-meshes, the spin–orbit part in its multicollinear form, which we trust less, differed from the projected form's by a median of 21%, and had the other sign for 6."}, "notes": ["The anisotropy field is 2K/M, the magnetic hardness is √(K/μ₀M²), and the bound on the energy product is for a coercivity as large as that field.", "With so heavy an element, second variation can be a third off a self-consistent result.", "The anisotropy is for 0 K, and includes the dipolar energy. We haven't tested the orbital moments against measurements.", "The remaining notes are on the crystal's structure and ground state.", "r²SCAN puts the magnetic metals Cr, Fe and Co too low in energy beside many of their compounds, so one that has been made can seem unstable, most of all where that element is among its competing phases.", "r²SCAN can give a metal moments that are too large, or that the real one lacks, and can choose the wrong order."], "structure": {"cell": {"a": 4.194, "b": 5.919, "c": 12.575}, "sites": [["V", "4g", 0, 0.2549, 0], ["V", "8l", 0, 0.2475, 0.3313], ["W", "2b", 0, 0.5, 0.5], ["Fe", "2c", 0.5, 0.5, 0], ["Fe", "4i", 0, 0, 0.1676], ["Fe", "4j", 0.5, 0, 0.3322]], "relaxed_in": "r²SCAN", "starting_structure": "a calculated one from the Alexandria database"}, "values": {"anisotropy_constant_MJ_per_m3": 0.23, "anisotropy_energy_meV_per_magnetic_atom": 0.02, "easy_axis": "c", "hard_axis": "a", "direction_is_clear_of_the_k_point_error": true, "anisotropy_field_T": 2.1, "magnetic_hardness_parameter": 2.0, "bound_on_the_energy_product_kJ_per_m3": 14, "spin_magnetisation_T": 0.27, "orbital_moments_μB": {"spins along c": {"V1": -0.049, "V2": -0.029, "W": -0.015, "Fe1": 0.056, "Fe2": 0.049, "Fe3": 0.043}, "spins along b": {"V1": -0.041, "V2": -0.035, "W": -0.014, "Fe1": 0.048, "Fe2": 0.053, "Fe3": 0.044}}}, "ground_state": {"method": "r²SCAN", "program": "dft", "energy_above_hull_meV_per_atom": 63, "magnetic_order": "ferrimagnetic"}, "notes_on_the_results": {"notes": ["In the calculated order, spins are opposed in all of the Fe2–V2 pairs at 2.53 Å and in all of the Fe3–V2 pairs at 2.54 Å. An element's sites are numbered as they come in the structure. The real crystal's pattern can be another.", "Spin–orbit coupling is added to the collinear state by second variation. In r²SCAN the spin moments within atomic spheres are V1 −1.11, V2 −1.29, W 0.47, Fe1 2.50, Fe2 2.52, Fe3 2.44 μB. The magnetic atoms are taken to be those of V1, V2, Fe1, Fe2 and Fe3.", "The easiest direction is c. Spins along b cost 0.0201 meV per magnetic atom more, and along a, the hardest, 0.0364. The barrier between the first two is K = 0.227 MJ/m³, to within about 0.062 from the k-points and how they are summed.", "In meV per magnetic atom, the energy along b less that along c is made of +0.0313 from spin–orbit coupling in second variation with smearing, −0.0110 from removing the smearing and −0.0002 from the dipolar fields between the atoms (without a sample's shape). Half the change in each element's spin–orbit energy is V −0.0015, W +0.0238, Fe +0.0035. That splits what two elements cause together equally between them, and would add up to the first part if second order were exact.", "Orbital moments are means over a site's atoms, projected on orthogonalised (Löwdin) atomic orbitals, in second variation, and positive where parallel to the atom's spin.", "The dipolar part is summed over the spin density of the run without spin–orbit coupling. It leaves out each atom's field on itself, taking an atom to be all the points that lie nearest to it.", "In its projected form, r²SCAN sees the spin density only along the direction that is being tested, so a tilt of the spins away from that direction has no exchange field. Symmetry lets the spins cant when they lie along some of these directions. The projected form leaves out the energy of that canting, which can exceed the whole anisotropy, and reverse its sign.", "The finest k-mesh has 6,561 points. The directions' energies are summed on it by tetrahedra, which have no smearing but converge more slowly with the k-mesh. The density, the spin and orbital moments and the elements' shares have a Gaussian smearing of 0.1 eV. The PAW data and the cutoff, of 561 eV, are the defaults of the DFT code."]}, "run_times": {"this_property": ["r²SCAN single point (12 atoms, 243 k-points, spin-polarised): 13 s on 8 vCPUs (Intel Xeon).", "NumPy and SciPy, dipolar sum over the spin density: 3 s on 8 vCPUs (Intel Xeon).", "r²SCAN single point with force-theorem magnetic anisotropy, continued from the converged state, 2 runs (12 atoms, 243 k-points, spin-polarised): 2.5 min (1,944-point k-mesh for the non-self-consistent bands) and 5.7 min (6,561-point k-mesh for the non-self-consistent bands) on 8 vCPUs (Intel Xeon).", "Together these used 67 vCPU-minutes."]}}